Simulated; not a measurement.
{"fragment": "SiH3SiHSiH3", "formula": "Si3H7", "face": "Mo₅Si₃(110)", "about": "Part of a network of reactions for the thermal atomic layer deposition of Mo5Si3 on itself. The slab was cut from the crystal at rev-vdW-DF2's lattice (a = 9.661, c = 4.905 Å), and is 6.8 Å thick, with its lowest 39% of atoms held and Si outermost. In rev-vdW-DF2 it had the lowest surface energy of 18 endings of 3 low-index faces that aren't polar, each in its smallest cell, at chemical potentials midway between those of the film's equilibria with its two neighbouring solids. In rev-vdW-DF2's tests of this slab with Cl, CO and an adatom, a finer k-mesh than the energies' moved an energy of adsorption by up to 0.01 eV (0.7%), a wider cell (where the site was the same) by 0.010 eV (0.5%), and more held layers by 0.11 eV (5.8%), where the percentages are of those energies' mean size.", "method": "Plane-wave PAW DFT. rev-vdW-DF2 made the structures and vibrations, from starts that learned potentials proposed, and r²SCAN+rVV10, optB88-vdW and RPBE are single points on those structures. optB88-vdW is close kin to rev-vdW-DF2, so their agreement shows little, and RPBE has no dispersion, so it binds large fragments too weakly. A star marks what is adsorbed. Each fragment is alone in its cell on a clean face, where a film that grows is crowded and rough. Energies are electronic, with no zero-point energy unless they say so. The slab is Mo30Si24, with its lowest 21 atoms held, in a cell of 1.01 nm² by 25 Å, with a dipole correction. Its k-mesh is 2×2 shifted for structures and 3×3 for energies, which are extrapolated from a Gaussian smearing of 0.2 eV. Each energy had a search for lower electronic states. rev-vdW-DF2's also tested for a magnet, and the other methods have spin only where it found one. Free molecules and solids were relaxed in rev-vdW-DF2 too, in cells and meshes of their own, and each method has one cutoff for them and the slab. Atoms count as bonded within 1.22 times the sum of their covalent radii plus 0.1 Å, and hollows of different stacking aren't told apart. Wavenumbers are with the slab held still, so by the reduced mass the stretch of a bond to one of its atoms is too low, by up to about half where that atom is much the lighter.", "search": "The learned potential PET-MAD relaxed 112 starts, which were made by docking it at random sites. It then tried 64 changes to the lowest. Another learned potential relaxed 144 more starts. DFT relaxed 5 of the proposed structures.", "known_errors": ["Against 9 binding energies of H, O and small molecules on Ru, Rh and Ir, derived from measurements, the mean absolute error was 0.33 eV (29% of the mean size) in rev-vdW-DF2, 0.49 (43%) in r²SCAN+rVV10, 0.33 (29%) in optB88-vdW and 0.29 (25%) in RPBE. In rev-vdW-DF2, all of them were too strong. RPBE's error is mostly that of NH₃ and two alkanes, which it binds too weakly or not at all. In rev-vdW-DF2, 7 differences between them of over 0.2 eV (0.61 on average) were 25% off, and 100% had the right sign. So rev-vdW-DF2 missed our pass mark (0.2 eV and 25%, with differences under 50% off and 85% right in sign). Trends between faces are barely tested. No measured case had a halogen, a precursor or a large ligand, or was on Mo or a compound.", "A random 75 early fragments were searched again, about three times as hard and from another seed. In rev-vdW-DF2 that found a state over 0.1 eV lower (3% of a mean formation energy) in 6 of them, by at most 0.8 eV. The larger ones among them had had about 50 to 65 starts on PET-MAD, where later ones have 112."], "first_starts_that_became_something_else_on_PET-MAD": {"SiH3SiHSiH2* + H*": 35, "SiH3SiSiH3* + H*": 17, "SiH2SiHSiH2* + 2 H*": 4, "SiH3SiHSiH* + 2 H*": 1}, "formation_energy_eV": {"reaction": "3 SiH4(g) → SiH3SiHSiH3* + 2.5 H2(g)", "rev-vdW-DF2": -1.59, "r²SCAN+rVV10": -1.67, "optB88-vdW": -1.32, "RPBE": -0.45, "range": "1.22 eV, 97% of their mean size (0.35 eV without RPBE)", "signs": "agree"}, "in_rev-vdW-DF2": {"bonded": "Si to 2 Mo and 1 Si (×2); H to 1 Mo (×3)", "bonds_to_the_slab_Å": {"Si5–Mo(s)": [2.53, 2.77], "Si5–Si(s)": [2.6], "H6–Mo(s)": [1.91], "Si7–Mo(s)": [2.52, 2.81], "Si7–Si(s)": [2.61], "H9–Mo(s)": [1.88], "H10–Mo(s)": [1.75]}, "own_bonds_Å": {"Si1–H2": 1.5, "Si1–H3": 1.5, "Si1–H4": 1.49, "Si1–Si5": 2.36, "Si5–H6": 1.63, "Si5–Si7": 2.56, "Si7–H8": 1.51, "Si7–H9": 1.64, "Si7–H10": 1.87}, "bader_charge_e": -0.51, "bader_charges_e": {"Si1": 2.0, "Si5": 0.3, "Si7": 1.19}, "work_function_eV": {"clean": 4.92, "with_it": 4.62}, "d_band_centre_of_the_bonded_atoms_when_clean_eV": -0.32, "largest_move_of_a_slab_atom_Å": 0.23, "wavenumbers_cm-1": "54 55 116 139 173 185 224 272 285 432 441 445 474 485 523 551 589 712 827 902 912 1189 1312 1441 1442 1715 2044 2131 2147 2152", "poses_and_their_eV_above_it_on_the_structures_mesh": [["Si to 2 Mo and 1 Si (×2); H to 1 Mo (×3)", 0.0], ["Si to 1 Mo and 1 Si; Si to 2 Mo; H to 1 Mo", 0.1], ["Si to 2 Mo; H to 1 Mo; Si to 1 Mo and 1 Si", 0.13], ["Si to 1 Mo and 1 Si; Si to 2 Mo; H to 1 Mo", 0.13]], "structure_Å": "Si1 0.00 0.00 3.26; H2 -1.05 -0.32 4.28; H3 0.69 1.26 3.66; H4 0.99 -1.12 3.20; Si5 -0.89 0.33 1.11; H6 -1.60 -1.14 0.97; Si7 -2.78 2.07 1.14; H8 -2.98 2.43 2.60; H9 -4.27 1.39 1.00; H10 -3.38 3.81 0.85; Si(s) -2.03 1.03 -1.13; Mo(s) 0.63 0.39 -0.91; Mo(s) -1.21 -1.62 -0.83; Mo(s) -2.88 3.64 -0.82; Mo(s) -4.74 1.58 -0.81"}, "run_times": ["a search for a fragment's poses with the learned potential PET-MAD (64 atoms): 433 s on 16 vCPUs (AMD EPYC).", "relaxations with a learned potential, and not DFT (64 atoms): 20 s on one shared H100.", "rev-vdW-DF2 relaxation of a slab, 6 runs (54 to 64 atoms): 20 to 273 s each on 16 vCPUs (AMD EPYC, Intel Xeon).", "rev-vdW-DF2 single point on a slab, with a search for lower electronic states, 4 runs (54 to 64 atoms): 17 to 347 s each on 16 vCPUs (AMD EPYC, Intel Xeon).", "r²SCAN+rVV10 single point on a slab, with a search for lower electronic states, 2 runs (54 to 64 atoms): 51 to 92 s each on 16 vCPUs (AMD EPYC).", "optB88-vdW single point on a slab, with a search for lower electronic states, 2 runs (54 to 64 atoms): 41 to 52 s each on 16 vCPUs (Intel Xeon).", "RPBE single point on a slab, with a search for lower electronic states, 2 runs (54 to 64 atoms): 41 to 132 s each on 16 vCPUs (Intel Xeon).", "rev-vdW-DF2 force constants of an adsorbate by finite differences in the DFT code, 2 runs (64 atoms): 258 to 272 s each on 16 vCPUs (AMD EPYC)."]}